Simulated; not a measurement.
{"formula": "SrAlO(BO3)", "space_group": "Pccn", "property": "vacancy", "of": {"defect": "O vacancy", "site": ["O", "8e", 0.0262, 0.5384, 0.7188], "charge": 0}, "method": {"name": "r²SCAN supercell, relaxed in a fixed cell", "program": "dft", "known_error": "In 25 pure metals the vacancy's energy was 0.3 eV from the measured one on average and up to 1.1 eV off, and O's in twelve oxides 0.8 eV and up to 1.9; no alloy or metallic compound was checked, and of magnetic compounds only two oxides, whose O vacancies were 0.3 and 0.9 eV too high."}, "notes": ["It is in a supercell of 112 atoms that repeats every 10.6 Å.", "In the compound the chemical potential of O is at most its element's, and wherever it is lower, the vacancy costs less by as much.", "Only the neutral defect was calculated, though in a crystal with a gap a charged one may cost less.", "An element's sites are numbered in the order in which the structure lists them.", "The remaining notes are on the crystal's structure and ground state.", "The gap in r²SCAN is typically 20 to 30% too narrow, by our tests."], "caution": "The crystal's structure or ground state is in some doubt; see the notes after the results.", "values": {"formation_energy_with_its_atom_put_in_its_element_eV": 6.24, "the_same_with_no_atom_moved_eV": 6.94, "element_as": "O₂ molecules", "change_of_net_moment_muB": 0.0}, "structure": {"cell": {"a": 8.894, "b": 14.256, "c": 5.799}, "sites": [["Sr", "8e", 0.081, 0.1508, 0.2102], ["Al", "8e", 0.2091, 0.5712, 0.6282], ["B", "8e", 0.0977, 0.0873, 0.7136], ["O", "8e", 0.0262, 0.5384, 0.7188], ["O", "8e", 0.1164, 0.1801, 0.7629], ["O", "8e", 0.1965, 0.6244, 0.3571], ["O", "8e", 0.2093, 0.0429, 0.5856]], "relaxed_in": "r²SCAN", "starting_structure": "a calculated one from the Materials Project"}, "ground_state": {"method": "r²SCAN", "program": "dft", "energy_above_hull_meV_per_atom": 70, "magnetic_order": "none"}, "notes_on_the_results": {"notes": ["Of the sites that DFT relaxed, the cheapest is O1.", "Relaxing moves the nearest atom, B, by 0.21 Å inwards. The distances that shorten by 0.4 Å or more, to under 3.6 Å, are 1 Al–B from 2.89 to 2.29 Å and 1 Al–O from 4.09 to 3.49 Å.", "The crystal's gap in r²SCAN is 4.96 eV, and the vacancy leaves 2.0 electrons in it, about 1.6 eV above the valence band.", "A learned potential (PET-OMat) gave DFT its first guesses, and found no other low minimum by pushing the atoms around this vacancy. From the undistorted crystal, DFT reached the same energy. Also relaxed: O4, 0.20 eV higher (its largest move is O's 0.60 Å, its shortest new contact is Al–B at 2.33 Å and its highest filled level lies about 1.6 eV above the valence band); O2, 0.28 eV higher (its largest move is B's 0.18 Å and its highest filled level lies about 2.4 eV above the valence band); O3, 0.34 eV higher (its largest move is Al's 0.15 Å and its highest filled level lies about 1.6 eV above the valence band).", "The remaining notes are on the crystal's structure and ground state.", "The crystal's relaxation moved far from the starting structure.", "Another structure of this formula, one from OQMD in space group Pccn too but with its atoms arranged differently, lies 69 meV per atom below the crystal."]}, "run_times": {"this_property": ["The learned potential PET-OMat, relaxations of a supercell with a vacancy (111 atoms, 4 defect positions): 3.8 min on 16 vCPUs (AMD EPYC).", "r²SCAN relaxation in a fixed cell, 7 runs (4 k-points): from 26 s (111 atoms, 5 steps) to 61 s (111 atoms, 10 steps) on 16 vCPUs (AMD EPYC), summing to 4.4 min.", "r²SCAN single point, 18 runs: from 16 s (56 atoms, 32 k-points) to 55 s (111 atoms, 16 k-points) on 16 vCPUs (AMD EPYC), summing to 8.7 min.", "r²SCAN single point (56 atoms, 8 k-points): 16 s on 4 vCPUs (AMD EPYC).", "Together these used 4.5 vCPU-hours.", "Its runs, timed or not, include those on the perfect crystal, but not any shared ones behind its element's energy."]}}